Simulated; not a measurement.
{"formula": "TaRhSn", "space_group": "F-43m", "property": "infrared spectrum", "method": {"name": "r²SCAN, from the harmonic vibrations at Γ and the Born charges", "program": "dft", "known_error": "In our tests of r²SCAN on 200 measured infrared and Raman lines of 41 crystals, half of the frequencies were within 1.6% and nine in ten within 7%, soft ones worst, but no intensity was compared with a measurement."}, "notes": ["By symmetry, the optical modes are 2T2, seen in both Raman and infrared spectra.", "The lines are at their harmonic, transverse frequencies. Stability away from Γ wasn't calculated. Intensities are areas, averaged over directions and for a mole of the formula as it's written. A relative one has the largest as 100. Only the main shares of the kinetic energy are given.", "The values leave out spin–orbit coupling.", "The remaining notes are on the crystal's structure and ground state.", "In an intermetallic compound, boride, carbide or silicide of a transition metal, the gap in r²SCAN can be too wide as well as too narrow.", "With spin–orbit coupling a gap in r²SCAN is usually too narrow, so it needn't be nearer the real one than the gap without."], "structure": {"cell": {"a": 6.155}, "sites": [["Ta", "4a", 0, 0, 0], ["Rh", "4c", 0.25, 0.25, 0.25], ["Sn", "4b", 0.5, 0.5, 0.5]], "relaxed_in": "r²SCAN", "starting_structure": "a calculated one from the Materials Project"}, "values": {"infrared_active_lines": 2, "strongest_line_cm-1": 223, "its_intensity_km_per_mol": 1051, "total_intensity_km_per_mol": 1254, "highest_polar_longitudinal_frequency_cm-1": 260, "lines": [{"frequency_cm-1": 162, "symmetry": "T2", "relative_intensity": 19, "raman_active": true, "kinetic_energy": "Ta 51%, Sn 43%"}, {"frequency_cm-1": 223, "symmetry": "T2", "relative_intensity": 100, "raman_active": true, "kinetic_energy": "Rh 69%, Sn 27%"}]}, "ground_state": {"method": "r²SCAN", "program": "dft", "energy_above_hull_meV_per_atom": 0, "magnetic_order": "none"}, "notes_on_the_results": {"notes": ["The Born charges, as means over directions and each element's atoms, are 4.15 for Ta, −5.68 for Rh and 1.53 for Sn. A flat surface's strongest phonon polariton, at which the permittivity is −1, lies at 258 cm⁻¹."]}, "run_times": {"this_property": ["r²SCAN DFPT Γ-point phonons, permittivity and Born charges with their ground state (3 atoms, 6×6×6 k-mesh, 8×8×8 k-mesh for the density and further k-points of its own for the field's response): 17 s on 4 vCPUs (Intel Xeon 6975P-C)."]}}